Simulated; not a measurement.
{"formula": "ZnS", "space_group": "F-43m", "property": "point defect", "of": {"defect": "Li on Zn's site"}, "method": {"name": "DD-RSH-CAM supercell at one k-point, with the atoms relaxed from where r²SCAN left them after a search in PBEsol, and corrected for its size, with r²SCAN's changes of energy in a larger supercell of 128 atoms", "program": "VASP 6.6.1, with our DFT code for the band gap and the permittivities, and pydefect 0.10.1 for the correction", "known_error": "Four deep acceptors' levels were 0.4 to 1.2 eV deeper than measured; those tests had no larger supercell and no relaxation in the hybrid."}, "notes": ["Charges from +1 to −1 were calculated, in a supercell of 54 atoms whose images lie 11.4 Å apart. There, at one mean-value k-point, away from Γ, VASP relaxed seven defect structures with PBEsol, and then, with r²SCAN, the best at each charge that the defect held. A relaxation stops, often at its first step in the second functional, once it is predicted to gain under 4 meV more in the first or 8 meV in the second, and that gain is counted. One that runs out of steps may have up to 50 meV left. The size correction (after Kumagai and Oba) uses a static permittivity of 8.5.", "This Li has no valence electron left to give once the defect's charge is −1, so at +1 the further holes are on the host's atoms, some of which may have formed a new bond. Only the nearest neighbours are listed, so longer bonds may be left out.", "The remaining notes are on the crystal's structure and ground state.", "The gap in r²SCAN is typically 20 to 30% too narrow, by our tests."], "caution": "Some of these results are doubtful; see the notes after them.", "values": {"host_band_gap_eV": 4.09, "stable_charges": [1, -1], "further_charges_may_be_stable": true, "transition_levels": [{"charges": "+1/-1", "above_valence_band_eV": 0.63, "below_conduction_band_eV": 3.45}]}, "structure": {"cell": {"a": 5.39}, "sites": [["Zn", "4a", 0, 0, 0], ["S", "4c", 0.25, 0.25, 0.25]], "relaxed_in": "r²SCAN", "starting_structure": "a measured one from the Crystallography Open Database"}, "ground_state": {"method": "r²SCAN", "program": "our DFT code", "energy_above_hull_meV_per_atom": 0, "magnetic_order": "none"}, "notes_on_the_results": {"notes": ["VASP then relaxed the perfect cell and three of the defect's structures in DD-RSH-CAM, on the same lattice. The perfect cell's atoms hardly moved. The valence-band top is the perfect cell's highest level, moved by r²SCAN's step from its k-point to the true top, and the gap of 4.1 eV is DD-RSH-CAM's by our DFT code. DD-RSH-CAM's share of exact exchange falls from 100% at short range to 18% at long range, which is the inverse of the crystal's electronic permittivity, and is half way between at 0.4 Å.", "With r²SCAN, VASP also relaxed the states that are stable or nearly so in a larger supercell, of 128 atoms whose images lie 15.2 Å apart, and corrected them likewise. That changed their energies by −0.06 eV at +1, +0.10 eV at 0 and −0.01 eV at −1. DD-RSH-CAM wasn't run in that cell, and its energies at those charges are given the same changes. A still larger cell might move a level by up to as much again, either way.", "As the Fermi level rises through the gap, the defect's charge goes from +1 to −1. (+1/−1) lies 0.63 eV above the valence-band top and 3.45 eV below the conduction-band bottom. It takes more than one electron at once (negative U), and there the charge 0 lies 0.22 eV higher.", "Counting from the valence-band top, the study from r²SCAN's energies, in HSE06's gap of 3.4 eV, has (0/−1) at 0.26 eV. That puts (0/−1) 3.11 eV below HSE06's conduction-band bottom. That study's energy at a charge of 0 isn't plain r²SCAN's, whose self-interaction tends to spread a carrier. The trapped hole's energy is taken from its orbital, as calculated in the same structure without that carrier.", "At a charge of −1, it has 4 S at 2.32 Å, where Zn had 4 S at 2.33 Å. At a charge of +1, it has 4 S at 2.23 to 2.38 Å, where Zn had 4 S at 2.33 Å, and lies 0.6 Å off the site, and 2 S atoms have moved 0.9 Å off their sites.", "The defect's own relaxation in DD-RSH-CAM gained 0.04 eV at +1, 0.09 eV at 0 and 0.02 eV at −1.", "The following capture's numbers are only for information, and aren't settled, since one of its two states isn't counted as stable. At a charge of 0 the defect can capture an electron from the conduction-band bottom, which frees 3.67 eV. Its luminescence isn't settled, since a carrier has a wide orbital, which in so small a cell gains too much by exchange with itself, so these numbers are only for information. The atoms then move, by 1.1 amu^½ Å in mass-weighted distance, and give 0.18 eV to phonons, so the emission peaks at 3.50 eV. Of that relaxation, 0.10 eV is the correction for the cell's size, mostly for the ions' polarisation beyond it. The motion and its forces are only those within the cell. They relax too little within the cell for the phonons' energy to be told from noise, but by a classical estimate the band is 0.22 eV wide at half its height at 300 K. As it came, that energy is 35 meV, for a Huang–Rhys factor of 5.0, which is only for information. The two states' parabolas cross 17.4 eV up, which is the classical barrier to capture without light. Any error in DD-RSH-CAM's gap passes into these energies. This capture is at the level (0/−1), 0.41 eV above the valence-band top and 3.67 eV below the conduction-band bottom. That isn't among the levels above, since the state at a charge of 0 misses being stable by 0.22 eV where it comes nearest. In that state, with one unpaired electron and 44% of the atoms' spin on three S, it has 4 S at 2.30 to 2.42 Å, where Zn had 4 S at 2.33 Å.", "No starting structure put a second hole into the first one's distortion, so a state with two may lie lower than any here, which would deepen its level or add one."]}, "run_times": {"this_property": ["Our DFT code, r²SCAN DFPT permittivity and Born charges with their ground state (2 atoms, 7×7×7 k-mesh, 7×7×7 k-mesh for the density and further k-points of its own for the field's response): 6 s on 4 vCPUs (AMD EPYC).", "Our DFT code, RPA@r²SCAN dielectric matrix at one q-point with its ground state (2 atoms, 2×2×2 k-mesh, 351 empty bands, 150 eV screening cutoff): 2 s on 4 vCPUs (AMD EPYC).", "Our DFT code, DD-RSH-CAM single point (2 atoms, 6×6×6 k-mesh): 6 s on 16 vCPUs (AMD EPYC).", "Our DFT code, r²SCAN single point (2 atoms, 6×6×6 k-mesh): 4 s on 4 vCPUs (AMD EPYC).", "Our DFT code, HSE06 single point (2 atoms, 6×6×6 k-mesh): 4 s on 16 vCPUs (AMD EPYC).", "Our DFT code, r²SCAN single point with band energies (2 atoms, 432 k-points, bands at 4 k-points): 3 s on 4 vCPUs (AMD EPYC).", "Our DFT code, r²SCAN DFPT Γ-point phonons, permittivity and Born charges with their ground state (2 atoms, 7×7×7 k-mesh, 7×7×7 k-mesh for the density and further k-points of its own for the field's response): 7 s on 4 vCPUs (AMD EPYC).", "pydefect, finite-size charge corrections, 17 runs: 2 to 3 s each on 4 vCPUs, summing to 36 s.", "Its runs, timed or not, include those on the perfect crystal, and the semilocal search for the defect's structures."]}}